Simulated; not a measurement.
{"formula": "Ca4Ti3SnSi4O20", "space_group": "P-1", "property": "electric field gradients and quadrupole couplings", "method": {"name": "r²SCAN", "program": "dft", "known_error": "In our tests on 74 crystals, 83 quadrupole couplings of various elements lay typically 10% from the measured ones, and within 25% four times in five, though small ones can be far off."}, "notes": ["The gradients are for atoms at rest. Vzz is the tensor's principal value of largest size. A coupling is the size of eQVzz/h, for the isotope's tabulated quadrupole moment Q (Stone, IAEA, INDC(NDS)-0833, 2021). A site's number counts its element's sites in the structure's order.", "Spin–orbit coupling is left out, which can move the gradients at and beside Sn. In our tests it moved some heavy elements' by next to nothing, and Bi's in Bi₂Se₃ by over half.", "The remaining notes are on the crystal's structure and ground state.", "In a wide-gap oxide of Ti, V, Nb, Ta, Mo or W, the gap in r²SCAN is typically 0 to 15% below the measured edge of absorption, by our tests."], "caution": "Some of these results are doubtful; see the notes after them.", "structure": {"cell": {"a": 5.46, "b": 5.493, "c": 13.005, "alpha": 92.21, "beta": 92.6, "gamma": 105.9}, "sites": [["Ca", "2i", 0.0366, 0.7052, 0.3649], ["Ca", "2i", 0.4607, 0.8037, 0.1268], ["Ti", "1a", 0, 0, 0], ["Ti", "2i", 0.247, 0.2538, 0.2472], ["Sn", "1h", 0.5, 0.5, 0.5], ["Si", "2i", 0.1955, 0.5544, 0.8776], ["Si", "2i", 0.3055, 0.9402, 0.6282], ["O", "2i", 0.0811, 0.5077, 0.1875], ["O", "2i", 0.0941, 0.9534, 0.712], ["O", "2i", 0.1953, 0.055, 0.1243], ["O", "2i", 0.2078, 0.33, 0.9547], ["O", "2i", 0.2369, 0.6677, 0.5626], ["O", "2i", 0.2544, 0.8259, 0.9439], ["O", "2i", 0.2846, 0.1578, 0.549], ["O", "2i", 0.291, 0.4467, 0.3695], ["O", "2i", 0.414, 0.546, 0.7965], ["O", "2i", 0.415, 1.0003, 0.3092]], "relaxed_in": "r²SCAN", "starting_structure": "a calculated one from the Materials Project"}, "values": {"sites": {"Ca1": {"Vzz_1e21_V_per_m2": 5.92, "asymmetry": 0.59, "isotope": "43Ca", "quadrupole_coupling_size_MHz": 5.84, "highest_NQR_line_MHz": 1.21}, "Ca2": {"Vzz_1e21_V_per_m2": 5.13, "asymmetry": 0.61, "isotope": "43Ca", "quadrupole_coupling_size_MHz": 5.06, "highest_NQR_line_MHz": 1.04}, "Ti1": {"Vzz_1e21_V_per_m2": -9.13, "asymmetry": 0.43, "Vzz_axis": "towards a neighbouring O", "isotope": "49Ti", "quadrupole_coupling_size_MHz": 54.6, "highest_NQR_line_MHz": 11.5}, "Ti2": {"Vzz_1e21_V_per_m2": -9.98, "asymmetry": 0.25, "Vzz_axis": "towards a neighbouring O", "isotope": "49Ti", "quadrupole_coupling_size_MHz": 59.6, "highest_NQR_line_MHz": 12.7}, "Sn": {"Vzz_1e21_V_per_m2": -14.1, "asymmetry": 0.1}, "Si1": {"Vzz_1e21_V_per_m2": -0.84, "asymmetry": 0.64}, "Si2": {"Vzz_1e21_V_per_m2": 0.79, "asymmetry": 0.96}, "O1": {"Vzz_1e21_V_per_m2": 4.94, "asymmetry": 0.21, "isotope": "17O", "quadrupole_coupling_size_MHz": 3.06, "highest_NQR_line_MHz": 0.909}, "O2": {"Vzz_1e21_V_per_m2": 5.02, "asymmetry": 0.22, "isotope": "17O", "quadrupole_coupling_size_MHz": 3.11, "highest_NQR_line_MHz": 0.923}, "O3": {"Vzz_1e21_V_per_m2": -0.85, "asymmetry": 0.39, "isotope": "17O", "quadrupole_coupling_size_MHz": 0.527, "highest_NQR_line_MHz": 0.154}, "O4": {"Vzz_1e21_V_per_m2": 5.18, "asymmetry": 0.32, "isotope": "17O", "quadrupole_coupling_size_MHz": 3.2, "highest_NQR_line_MHz": 0.943}, "O5": {"Vzz_1e21_V_per_m2": 6.23, "asymmetry": 0.4, "isotope": "17O", "quadrupole_coupling_size_MHz": 3.86, "highest_NQR_line_MHz": 1.12}, "O6": {"Vzz_1e21_V_per_m2": 5.14, "asymmetry": 0.17, "isotope": "17O", "quadrupole_coupling_size_MHz": 3.18, "highest_NQR_line_MHz": 0.95}, "O7": {"Vzz_1e21_V_per_m2": 7.15, "asymmetry": 0.29, "isotope": "17O", "quadrupole_coupling_size_MHz": 4.43, "highest_NQR_line_MHz": 1.31}, "O8": {"Vzz_1e21_V_per_m2": 6.19, "asymmetry": 0.18, "isotope": "17O", "quadrupole_coupling_size_MHz": 3.83, "highest_NQR_line_MHz": 1.14}, "O9": {"Vzz_1e21_V_per_m2": 5.06, "asymmetry": 0.24, "isotope": "17O", "quadrupole_coupling_size_MHz": 3.13, "highest_NQR_line_MHz": 0.929}, "O10": {"Vzz_1e21_V_per_m2": 5.07, "asymmetry": 0.19, "isotope": "17O", "quadrupole_coupling_size_MHz": 3.14, "highest_NQR_line_MHz": 0.935}}}, "ground_state": {"method": "r²SCAN", "program": "dft", "energy_above_hull_meV_per_atom": 1, "magnetic_order": "none"}, "notes_on_the_results": {"notes": ["Where the asymmetry is near 1, Vzz's sign and axis say little."]}, "run_times": {"this_property": ["r²SCAN single point with electric field gradients (32 atoms, 120 k-points): 19 s on 16 vCPUs (AMD EPYC)."]}}